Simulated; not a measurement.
{"formula": "MnCoRhGe", "space_group": "F-43m", "property": "relaxed structure and formation energy", "method": {"name": "r²SCAN", "program": "dft", "known_error": "On magnetic metals in our tests, it missed measured formation enthalpies by 0.08 eV per atom and volumes by 2% on average."}, "notes": ["A learned potential took the relaxation's first steps, and DFT finished it. No distortion of lower symmetry was looked for, except any that an order of spins or orbitals brings, so the crystal may be unstable against one.", "The hull is built from a list of measured and predicted phases of these elements, in the same method. Most of those were relaxed by a learned potential and then loosely by DFT, which in a few left the potential's cell as it was.", "In our tests the cohesive energies of 22 transition metals missed by 0.4 eV per atom on average, and a compound carries its elements' errors in proportion.", "The states at the Fermi level are averaged over about 0.1 eV.", "Our list of phases has no other structure of this formula, so none was compared.", "r²SCAN puts the magnetic metals Cr, Fe and Co too low in energy beside many of their compounds, so one that has been made can seem unstable, most of all where that element is among its competing phases. In our tests, the formation energies of CoSb, Co₂P, Zr₂Co, HfCo₂, FeGe, FeSi and Cr₃Si lay about 0.1 to 0.2 eV per atom above measured ones, but those of Pt's alloys with Cr or Fe (CrPt₃, FePt, FePt₃ and Fe₃Pt) lay about as far below.", "r²SCAN can give a metal moments that are too large, or that the real one lacks, and can choose the wrong order."], "structure": {"cell": {"a": 5.894}, "sites": [["Mn", "4a", 0, 0, 0], ["Co", "4c", 0.25, 0.25, 0.25], ["Rh", "4d", 0.75, 0.75, 0.75], ["Ge", "4b", 0.5, 0.5, 0.5]], "relaxed_in": "r²SCAN", "before_relaxation": {"source": "a calculated one from the Materials Cloud three-dimensional crystals database, as copied in the data set Massive Atomic Diversity", "space_group": "F-43m", "cell": {"a": 5.841}, "sites": [["Mn", "4a", 0, 0, 0], ["Co", "4c", 0.25, 0.25, 0.25], ["Rh", "4d", 0.75, 0.75, 0.75], ["Ge", "4b", 0.5, 0.5, 0.5]]}}, "values": {"formation_energy_eV_per_atom": -0.418, "cohesive_energy_eV_per_atom": 4.74, "band_gap_eV": 0.0, "states_at_fermi_level_per_eV_per_atom": 0.27, "unenhanced_sommerfeld_coefficient_mJ_per_K2_per_mol_of_atoms": 0.63, "density_g_per_cm3": 9.39, "volume_Å3_per_atom": 12.8, "magnetic_order": "ferromagnetic", "kind_of_order_is_decided_in_this_method": true, "net_moment_μB_per_formula_unit": 5.05, "dimensions_of_bonding": 3, "is_polar": false, "nearest_neighbours_Å": {"Co–Ge": 2.55, "Mn–Co": 2.55, "Mn–Rh": 2.55}, "neighbours": {"Mn": "4 Co at 2.55 Å, 4 Rh at 2.55 Å and 6 Ge at 2.95 Å", "Co": "4 Ge at 2.55 Å, 4 Mn at 2.55 Å and 6 Rh at 2.95 Å", "Rh": "4 Mn at 2.55 Å, 4 Ge at 2.55 Å and 6 Co at 2.95 Å", "Ge": "4 Co at 2.55 Å, 4 Rh at 2.55 Å and 6 Mn at 2.95 Å"}, "lowest_mixture_of_other_formulas": [{"formula": "Co2MnGe", "space_group": "Fm-3m", "share_of_atoms": 0.5, "formation_energy_eV_per_atom": -0.272, "structure_is_from": "the Materials Project"}, {"formula": "Rh2MnGe", "space_group": "Fm-3m", "share_of_atoms": 0.5, "formation_energy_eV_per_atom": -0.586, "structure_is_from": "the Materials Project"}], "energy_above_that_mixture_meV_per_atom": 11}, "measured": ["Measured: saturation moment per atom 1.225 μB (LiMgPdSn-type (Y-type) cubic Heusler, 5 K, vibrating sample magnetometry up to 50 kOe)."], "notes_on_the_results": {"notes": ["The formation energy is relative to antiferromagnetic δ-Mn (lower in r²SCAN than its usual form), ferromagnetic fcc Co (lower in r²SCAN than its usual form), fcc Rh and diamond Ge."]}, "run_times": {"relaxation_and_ground_state": ["r²SCAN single point, 8 runs (spin-polarised): from 4 s (4 atoms, 6×6×6 k-mesh) to 47 s (16 atoms, 256 k-points, light settings) on 4 vCPUs (AMD EPYC), summing to 2.0 min.", "r²SCAN single point, 4 runs (spin-polarised): from 22 s to 35 s (both of those: 16 atoms, 256 k-points, light settings) on 16 vCPUs (AMD EPYC), summing to 2.0 min.", "r²SCAN relaxation (4 atoms, 9×9×9 k-mesh, spin-polarised, 3 steps): 13 s on 4 vCPUs (AMD EPYC).", "r²SCAN relaxation, 3 runs (spin-polarised): from 29 s (4 atoms, 16×16×16 k-mesh, 3 steps) to 3.4 min (8 atoms, 392 k-points, 6 steps) on 16 vCPUs, summing to 5.7 min.", "r²SCAN single point with band energies (4 atoms, 16×16×16 k-mesh, bands at 145 k-points, spin-polarised): 27 s on 4 vCPUs (AMD EPYC).", "Together these used 2.2 vCPU-hours."]}}